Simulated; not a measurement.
{"series": "SiF4* → SiF3* + F* on tetragonal WSi₂(112)", "what_changes": "the layer that covers the face", "about": "These values are gathered from the members' own records, and the series may have further members that aren't given here. A pair of members is compared in the methods that have both. The methods disagree on it if two put it in opposite orders, each by more than any stated margin, and it's otherwise too close to tell if one is within that margin. Signs are counted likewise. A percentage is null where the mean size is within the margin. Agreement between methods doesn't show that they're right.", "quantities": [{"quantity": "the top above the free molecule, in eV", "methods_and_checks": ["Plane-wave PAW DFT. rev-vdW-DF2 made the structures and vibrations, from starts that learned potentials proposed, and r²SCAN+rVV10, optB88-vdW and RPBE are single points on those structures. optB88-vdW is close kin to rev-vdW-DF2, so their agreement shows little. RPBE has no dispersion, so it binds large fragments too weakly, to the slab and to each other. A star marks what is adsorbed. Energies are electronic, with no zero-point energy unless they say so. PET-MAD ran with D3 dispersion. A covered cell keeps its whole layer, and no barrier to getting through that is counted. Against 15 barriers of small molecules on Ru, Rh, Ir and NiAl, derived from measurements (three are those of functionals that match molecular beams, one of them RPBE), the mean absolute error was 0.41 eV (46% of the mean size) in rev-vdW-DF2, 0.50 (55%) in r²SCAN+rVV10, 0.35 (39%) in optB88-vdW and 0.16 (18%) in RPBE. On average rev-vdW-DF2 put the 7 from the gas 0.56 eV (77%) too low, the 5 splittings on the surface 0.29 eV (31%) too low and the 3 recombinations 0.28 eV (22%) too high. In rev-vdW-DF2, 29 differences between them of over 0.2 eV (0.87 on average) were 58% off, and 86% had the right sign. So rev-vdW-DF2 missed our pass mark (0.2 eV and 25%, with differences under 50% off and 85% right in sign). RPBE met it. Trends between faces are barely tested. No measured case had a halogen, a precursor or a large ligand, or was on Mo or a silicide. That check is of clean faces. Among spectators only two values were checked, water's binding among O on Ru and CO's barrier to burning among O on Rh (with 0.44 of a layer, against the measured 0.5), and the mean absolute error was 0.18 eV (20% of the mean size) in rev-vdW-DF2, 0.33 (37%) in r²SCAN+rVV10, 0.18 (21%) in optB88-vdW and 0.27 (30%) in RPBE. These are too few for a pass."], "members": [{"member": "none", "r²SCAN+rVV10": 0.7, "optB88-vdW": 0.61, "RPBE": 1.39}, {"member": "F*, 12 in the cell, or 9.6 a nm²", "note": "Its own record lists doubts.", "rev-vdW-DF2": 1.98, "r²SCAN+rVV10": 1.95, "optB88-vdW": 1.81, "RPBE": 2.84}, {"member": "Si*, 18 in the cell, or 14.5 a nm²", "note": "Its own record lists doubts.", "rev-vdW-DF2": 0.46, "r²SCAN+rVV10": 0.46, "optB88-vdW": 0.34, "RPBE": 1.12}]}]}